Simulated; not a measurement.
{"material": "amorphous SiO₂/largely crystalline HfO₂ with an oxide layer of 75% Sr and 25% Nd", "family": "dipole layers between amorphous silica and largely crystalline hafnia", "design": {"dopant": "Nd", "codopant": "Sr", "share": 75}, "added_cations_1e14_per_cm2": {"Nd": 1.81, "Sr": 5.44}, "method": "Learned potentials made this structure. NEP89 quenched the two films, and PET-MAD relaxed them, and then, with every mass set to 25 u, melted the middle of the stack at 5000 K, held it at 3200 K for 4.5 ps, cooled it to 1400 K in 9 ps and then to 100 K, and relaxed it. r²SCAN in our DFT code at 500 eV (PAW, Γ point, dipole correction) then relaxed it for up to 12 steps, towards 0.12 eV/Å. Atoms tagged 0 stayed where the potentials put them, and those tagged 2 moved as one body. The undoped stacks' and crystalline oxides' values were calculated beforehand in our DFT code, with the same PAW files. A threshold shift is the vacuum step of a blank, which is the same stack with a layer of HfO₂, less this stack's. The learned potential is poor for open 4f shells, so it melted La in place of Nd, and only the DFT relaxation tells the two apart. There Nd is trivalent, with its 4f electrons held in the core, so their levels are left out of the gap.", "check_against_measurements": "This method missed its check: for six elements, differences between mean shifts were 0.32 V off, where 0.25 was allowed and predicting no change gives 0.44. That supports a large change's direction, and not its size. The other quantities are unchecked. No measured shift was compared for Nd. Measured with Sr alone, in other stacks: the most negative of five caps of unknown dose (Kirsch et al., Applied Physics Letters, 2008), whose shifts were 0.25 to 0.6 V in size (Sivasubramani et al., VLSI Symposium 2007).", "limits": "There is no silicon channel, gate metal or fixed charge, and the layer was put at the interface by hand. The potentials have no explicit long-range electrostatics. PET-MAD's energies favour large dipoles more than r²SCAN's do, so it probably exaggerates differences between layers. The slab's free faces can set its gap. The melt's height is fixed by an assumed volume for each oxide, which the added thickness mostly repeats.", "note": "This is one small glass. Its step scatters from glass to glass by 0.6 to 1.2 V, depending on the layer, so only the mean of many is a prediction. A state's shares are as our DFT code divides it among the atoms, and another division would give other shares.", "caution": "Some of these results are doubtful; see the notes after them.", "zero_of_the_shifts": "The blank only adds HfO₂ to HfO₂, which should shift nothing, yet its vacuum step lies 0.26 ± 0.05 V from that of the stack with no layer, for an unknown cause. So the zero of these shifts is unsure by about that much, and those from the blank were mostly more negative than the measured ones.", "threshold_shift_of_all_cells_V": {"mean": -0.955, "standard_error": 0.083, "cells": 128, "mean_from_the_stack_with_no_layer": -0.69}, "r2SCAN": {"vacuum_step_hafnia_less_silica_eV": -0.496, "slab_gap_eV": 4.517, "highest_filled_state_shares": {"Si": 0.0, "O": 0.94, "Hf": 0.04, "Sr": 0.01, "Nd": 0.02}, "lowest_empty_state_shares": {"Si": 0.01, "O": 0.42, "Hf": 0.55, "Sr": 0.01, "Nd": 0.0}, "threshold_shift_V": -1.586, "largest_force_left_eV_per_angstrom": 0.064, "dopants": {"Nd": {"effective_coordination_number": 5.34, "oxygen_bond_angstrom": 2.367, "share_of_its_oxygens_on_Si": 0.5, "share_of_its_oxygens_on_Hf": 0.5}, "Sr": {"effective_coordination_number": 5.17, "oxygen_bond_angstrom": 2.51, "share_of_its_oxygens_on_Si": 0.58, "share_of_its_oxygens_on_Hf": 0.42}}, "Si_O_Si_bridges": 43, "oxygens_on_one_Si": 10, "O_O_bonds": 0}, "structure_from_the_learned_potentials": {"cell_angstrom": [10.5, 10.5, 29.0], "elements": "Si Si Si O O Si O Si O O O O O Si O Si O Si O O O Si O O Si O O O O O Si Si Si O Si Si O Si O O O O Si O Si O O O O O Si Si O O O Si Si O O O Si O O Si O O O O O O O O Hf O O O Hf O O O O O O O O O O O Hf Hf O O O O Hf O Hf Hf Hf Hf Hf O O O O Hf O Hf O Hf Hf O O O O Hf O O Hf O Hf Hf Hf O O Hf Hf O Hf Hf O O O O Hf O O O O O O O O O Sr Sr O Sr O O O Sr O Sr O O Nd O Sr Nd O", "tags": "10000010011110101010001000001111110011000001101000111111111011110110100012221221221222211111122111212121121212221121112221122111221221211122122111111111111111111", "positions_angstrom": [[2.971, 5.807, 11.44], [4.351, 6.326, 8.823], [2.448, 8.462, 7.974], [2.838, 4.144, 6.134], [7.627, 9.33, 5.277], [5.653, 1.527, 7.724], [5.271, 0.608, 8.968], [7.677, 0.293, 5.971], [6.146, 0.677, 6.404], [0.263, 3.342, 13.093], [5.511, 6.558, 12.943], [4.081, 6.371, 10.393], [3.758, 4.707, 12.422], [7.079, 5.138, 6.077], [7.364, 10.209, 11.08], [1.261, 4.443, 6.384], [1.718, 2.565, 10.002], [0.442, 7.311, 6.325], [4.933, 9.306, 10.754], [1.574, 8.473, 6.591], [0.241, 3.421, 5.583], [9.214, 2.897, 5.899], [9.043, 5.205, 12.223], [8.537, 1.519, 5.24], [8.112, 7.9, 5.907], [5.745, 7.101, 8.665], [7.882, 7.853, 7.528], [10.353, 6.924, 7.776], [10.108, 3.904, 10.341], [9.86, 10.31, 11.907], [10.384, 7.821, 9.208], [8.938, 10.275, 10.604], [8.833, 6.478, 11.264], [10.243, 6.953, 10.597], [7.291, 6.694, 8.517], [4.309, 4.074, 6.813], [6.244, 8.973, 13.163], [4.87, 5.144, 13.555], [3.362, 9.729, 8.322], [4.557, 2.524, 7.125], [8.149, 4.062, 5.515], [8.451, 0.153, 7.389], [8.473, 1.536, 8.257], [9.357, 9.044, 9.557], [4.145, 10.223, 9.652], [7.405, 5.312, 7.668], [1.402, 8.416, 9.253], [3.285, 7.091, 7.889], [7.002, 2.208, 8.327], [9.685, 7.836, 5.472], [5.983, 9.917, 11.868], [9.695, 3.7, 11.93], [7.876, 6.328, 9.965], [2.403, 6.944, 12.374], [8.524, 2.618, 12.115], [6.828, 7.454, 13.332], [3.949, 0.863, 13.42], [9.04, 1.131, 9.703], [3.398, 9.875, 13.382], [4.376, 4.826, 8.247], [3.02, 2.045, 10.838], [4.325, 2.747, 10.362], [2.949, 1.906, 12.514], [1.062, 3.997, 9.61], [0.984, 4.418, 8.004], [2.963, 0.416, 10.502], [5.41, 0.826, 12.515], [9.368, 2.627, 7.497], [7.325, 6.995, 14.774], [7.318, 6.586, 5.342], [1.026, 5.926, 5.746], [5.529, 4.662, 5.887], [3.834, 8.135, 18.247], [3.767, 6.483, 21.937], [6.254, 1.237, 23.696], [3.767, 9.983, 21.939], [9.15, 4.624, 18.369], [6.296, 6.484, 21.74], [1.049, 6.479, 21.76], [7.621, 4.807, 19.756], [6.253, 4.734, 23.694], [3.454, 1.229, 23.757], [7.793, 6.591, 17.941], [8.694, 8.231, 23.76], [1.008, 4.73, 23.717], [6.254, 8.24, 23.69], [9.023, 2.976, 21.945], [9.725, 8.64, 16.596], [1.304, 10.193, 19.712], [6.399, 9.844, 19.579], [4.058, 1.564, 14.856], [10.416, 4.728, 20.096], [5.056, 8.157, 20.068], [6.296, 9.99, 21.736], [2.305, 6.48, 23.34], [8.874, 1.222, 16.043], [1.219, 6.469, 19.602], [0.957, 9.593, 15.989], [10.141, 1.228, 22.24], [9.318, 1.249, 17.905], [7.546, 9.981, 23.324], [5.59, 1.247, 19.932], [1.05, 9.981, 21.759], [5.075, 4.769, 20.093], [2.404, 4.719, 19.948], [2.305, 2.979, 23.34], [10.378, 8.251, 20.01], [10.138, 4.728, 22.242], [0.991, 8.264, 14.533], [7.546, 6.481, 23.327], [2.305, 9.98, 23.34], [9.023, 9.979, 21.943], [2.648, 3.269, 17.796], [2.813, 9.059, 16.71], [6.298, 2.979, 21.737], [1.359, 2.942, 19.537], [2.53, 1.212, 19.56], [7.994, 2.629, 18.58], [7.546, 2.977, 23.326], [3.454, 8.23, 23.756], [4.885, 4.733, 22.221], [3.754, 4.78, 18.448], [6.476, 6.502, 19.582], [1.051, 2.974, 21.758], [3.769, 2.982, 21.941], [9.055, 8.139, 18.424], [6.382, 3.12, 19.59], [0.954, 0.769, 14.918], [4.884, 8.234, 22.218], [4.886, 1.233, 22.22], [5.193, 9.668, 18.005], [1.01, 8.232, 23.717], [8.692, 4.727, 23.758], [2.596, 6.411, 18.028], [10.139, 8.231, 22.242], [10.412, 1.248, 20.108], [2.379, 8.424, 19.589], [10.33, 6.376, 18.136], [1.01, 1.232, 23.717], [8.696, 1.227, 23.759], [10.484, 3.031, 18.056], [9.024, 6.48, 21.948], [3.452, 4.732, 23.755], [6.074, 4.118, 13.762], [4.079, 1.287, 17.382], [1.497, 9.148, 12.093], [1.903, 5.099, 10.446], [3.398, 7.775, 14.507], [5.127, 6.45, 17.96], [7.58, 8.154, 19.918], [8.709, 4.62, 16.393], [9.712, 6.668, 15.238], [5.399, 3.534, 17.831], [2.156, 3.063, 14.628], [4.16, 5.434, 14.979], [8.156, 10.167, 18.574], [9.446, 1.296, 13.896], [0.525, 10.485, 17.891], [6.27, 3.078, 11.517], [6.547, 5.06, 16.122], [8.092, 7.502, 12.272]]}, "structure_after_r2SCAN": {"cell_angstrom": [10.5, 10.5, 29.0], "elements": "Si Si Si O O Si O Si O O O O O Si O Si O Si O O O Si O O Si O O O O O Si Si Si O Si Si O Si O O O O Si O Si O O O O O Si Si O O O Si Si O O O Si O O Si O O O O O O O O Hf O O O Hf O O O O O O O O O O O Hf Hf O O O O Hf O Hf Hf Hf Hf Hf O O O O Hf O Hf O Hf Hf O O O O Hf O O Hf O Hf Hf Hf O O Hf Hf O Hf Hf O O O O Hf O O O O O O O O O Sr Sr O Sr O O O Sr O Sr O O Nd O Sr Nd O", "tags": "10000010011110101010001000001111110011000001101000111111111011110110100012221221221222211111122111212121121212221121112221122111221221211122122111111111111111111", "positions_angstrom": [[2.964, 5.814, 11.409], [4.351, 6.326, 8.823], [2.448, 8.462, 7.974], [2.838, 4.144, 6.134], [7.627, 9.33, 5.277], [5.653, 1.527, 7.724], [5.271, 0.615, 8.964], [7.677, 0.293, 5.971], [6.146, 0.677, 6.404], [0.226, 3.42, 12.951], [5.483, 6.682, 12.868], [4.082, 6.387, 10.381], [3.797, 4.732, 12.364], [7.079, 5.138, 6.077], [7.307, 10.246, 10.964], [1.261, 4.443, 6.384], [1.572, 2.572, 9.957], [0.442, 7.311, 6.325], [4.874, 9.328, 10.725], [1.574, 8.473, 6.591], [0.241, 3.421, 5.583], [9.214, 2.897, 5.899], [9.048, 5.355, 12.249], [8.537, 1.519, 5.24], [8.112, 7.9, 5.907], [5.745, 7.101, 8.665], [7.882, 7.853, 7.528], [10.353, 6.924, 7.776], [10.031, 4.076, 10.275], [9.797, 10.278, 11.863], [10.378, 7.847, 9.186], [8.894, 10.267, 10.552], [8.826, 6.572, 11.232], [10.25, 7.017, 10.589], [7.291, 6.694, 8.517], [4.309, 4.074, 6.813], [6.194, 9.107, 13.097], [4.892, 5.23, 13.478], [3.362, 9.729, 8.322], [4.557, 2.524, 7.125], [8.149, 4.062, 5.515], [8.451, 0.153, 7.389], [8.473, 1.536, 8.257], [9.325, 9.052, 9.498], [4.112, 10.264, 9.635], [7.405, 5.312, 7.668], [1.394, 8.436, 9.238], [3.285, 7.091, 7.889], [7.002, 2.208, 8.327], [9.685, 7.836, 5.472], [5.93, 10.015, 11.784], [9.625, 3.845, 11.859], [7.891, 6.312, 9.943], [2.394, 6.953, 12.328], [8.436, 2.781, 11.981], [6.801, 7.599, 13.214], [3.887, 1.009, 13.257], [9.066, 1.139, 9.686], [3.387, 10.005, 13.239], [4.376, 4.826, 8.247], [2.929, 2.103, 10.723], [4.214, 2.804, 10.188], [2.877, 2.023, 12.375], [1.005, 4.04, 9.597], [0.984, 4.418, 8.004], [2.906, 0.468, 10.424], [5.354, 0.95, 12.342], [9.368, 2.627, 7.497], [7.368, 7.176, 14.624], [7.318, 6.586, 5.342], [1.026, 5.926, 5.746], [5.529, 4.662, 5.887], [4.02, 8.426, 17.829], [3.914, 6.795, 21.444], [6.401, 1.548, 23.203], [3.914, 10.294, 21.445], [9.306, 4.916, 17.952], [6.443, 6.795, 21.246], [1.196, 6.791, 21.267], [7.762, 5.103, 19.33], [6.4, 5.046, 23.2], [3.602, 1.541, 23.264], [7.986, 6.813, 17.513], [8.841, 8.543, 23.266], [1.156, 5.041, 23.223], [6.401, 8.551, 23.196], [9.17, 3.288, 21.452], [9.764, 8.94, 16.119], [1.45, 10.47, 19.24], [6.569, 10.143, 19.108], [4.051, 1.776, 14.639], [10.587, 5.026, 19.61], [5.208, 8.459, 19.595], [6.443, 10.302, 21.242], [2.453, 6.792, 22.846], [8.79, 1.533, 15.683], [1.394, 6.782, 19.104], [1.084, 9.798, 15.632], [10.288, 1.54, 21.746], [9.437, 1.551, 17.472], [7.694, 10.293, 22.831], [5.729, 1.544, 19.426], [1.198, 10.293, 21.266], [5.2, 5.075, 19.582], [2.566, 5.017, 19.387], [2.452, 3.29, 22.846], [10.533, 8.558, 19.525], [10.285, 5.04, 21.749], [1.147, 8.368, 14.291], [7.694, 6.792, 22.833], [2.452, 10.292, 22.847], [9.17, 10.291, 21.45], [2.793, 3.545, 17.248], [2.955, 9.404, 16.377], [6.445, 3.291, 21.244], [1.518, 3.232, 19.045], [2.673, 1.494, 19.052], [8.178, 2.948, 18.194], [7.693, 3.289, 22.832], [3.601, 8.542, 23.263], [5.032, 5.044, 21.727], [3.9, 5.076, 17.872], [6.626, 6.785, 19.108], [1.198, 3.286, 21.264], [3.916, 3.293, 21.448], [9.191, 8.434, 17.968], [6.528, 3.426, 19.135], [0.992, 0.936, 14.559], [5.031, 8.546, 21.725], [5.033, 1.544, 21.726], [5.418, 9.906, 17.515], [1.157, 8.543, 23.224], [8.84, 5.039, 23.264], [2.763, 6.742, 17.511], [10.286, 8.542, 21.748], [10.578, 1.56, 19.626], [2.539, 8.702, 19.156], [10.513, 6.689, 17.642], [1.157, 1.544, 23.223], [8.843, 1.539, 23.265], [10.661, 3.307, 17.562], [9.171, 6.792, 21.454], [3.6, 5.044, 23.261], [6.157, 4.272, 13.619], [4.301, 1.533, 17.028], [1.503, 9.184, 11.974], [1.907, 5.095, 10.422], [3.528, 7.896, 14.355], [5.308, 6.742, 17.461], [7.725, 8.441, 19.438], [8.914, 4.832, 15.986], [9.831, 6.851, 14.915], [5.571, 3.811, 17.366], [2.093, 3.243, 14.616], [4.212, 5.506, 14.912], [8.323, 10.47, 18.164], [9.486, 1.423, 13.609], [0.593, 10.716, 17.458], [6.167, 3.184, 11.368], [6.735, 5.24, 15.809], [8.039, 7.654, 12.128]]}, "notes_on_the_results": {"known_limit": "Where our DFT code holds a lanthanide's 4f shell in the core, it uses pslibrary's PAW files with an added f projector. That projector was set by agreement with VASP, so a repeat in VASP isn't wholly independent. "}, "run_times": ["melt and quench of 2 cells with the learned potential PET-MAD, 64 runs (161 atoms): 1,930 to 5,712 s each on 4 vCPUs (AMD EPYC, Intel Xeon).", "r²SCAN relaxation in our DFT code, 128 runs (161 atoms): 146 to 1,354 s each on 16 vCPUs (AMD EPYC, Intel Xeon).", "HSE06 single point in our DFT code, 4 runs (161 atoms): 535 to 1,103 s each on 16 vCPUs (AMD EPYC, Intel Xeon)."]}